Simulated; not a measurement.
{"formula": "TiNb2O7", "space_group": "P1", "property": "Bader charges", "method": {"name": "r²SCAN, with Bader's analysis of the density", "program": "our DFT code", "known_error": "In our tests on over 100 crystals, our DFT code's and VASP's mean charges of an element differed by 0.01 e in the median, and by about 0.3 e at most, in perchlorates, where our DFT code's match a calculation with all the electrons."}, "notes": ["Sites are numbered by element in the order of the structure's list, and are given only where an element's atoms differ by 0.05 e or more.", "A Bader charge is not an oxidation state: in a salt it's usually smaller, and in an alloy it also counts how the atoms share the space.", "Our own script averages the atoms' charges, and gives any maximum of the density on a bond between two like atoms of a non-metal or metalloid to those atoms.", "The remaining notes are on the crystal's structure and ground state.", "The gap in r²SCAN is typically 20 to 30% too narrow, by our tests."], "structure": {"cell": {"a": 7.596, "b": 10.395, "c": 11.296, "alpha": 66.68, "beta": 80.31, "gamma": 79.5}, "sites": [["Ti", "1a", 0, 0, 0], ["Ti", "1a", 0.09, 0.6432, 0.0009], ["Ti", "1a", 0.3568, 0.2222, 0.3761], ["Ti", "1a", 0.4859, 0.3315, 0.7368], ["Ti", "1a", 0.5917, 0.6299, 0.0126], ["Ti", "1a", 0.7965, 0.0729, 0.7466], ["Nb", "1a", 0.044, 0.4879, 0.3581], ["Nb", "1a", 0.299, 0.0716, 0.7389], ["Nb", "1a", 0.3929, 0.6941, 0.7451], ["Nb", "1a", 0.4045, 0.3718, 0.0124], ["Nb", "1a", 0.428, 0.8642, 0.3731], ["Nb", "1a", 0.5015, 0.9967, 0.0039], ["Nb", "1a", 0.5365, 0.4885, 0.3744], ["Nb", "1a", 0.8519, 0.2131, 0.3892], ["Nb", "1a", 0.8874, 0.7116, 0.7405], ["Nb", "1a", 0.9064, 0.3718, 0.014], ["Nb", "1a", 0.933, 0.8576, 0.3578], ["Nb", "1a", 0.9824, 0.3363, 0.7343], ["O", "1a", 0.0076, 0.4155, 0.5598], ["O", "1a", 0.0308, 0.1042, 0.777], ["O", "1a", 0.0489, 0.8209, 0.9901], ["O", "1a", 0.071, 0.5501, 0.1757], ["O", "1a", 0.0921, 0.2677, 0.3766], ["O", "1a", 0.1309, 0.6885, 0.7964], ["O", "1a", 0.1471, 0.4245, 0.995], ["O", "1a", 0.1893, 0.8544, 0.3795], ["O", "1a", 0.2442, 0.2827, 0.7497], ["O", "1a", 0.2579, 0.0193, 0.9535], ["O", "1a", 0.3021, 0.4344, 0.3711], ["O", "1a", 0.3199, 0.157, 0.5655], ["O", "1a", 0.341, 0.8847, 0.7584], ["O", "1a", 0.3581, 0.6022, 0.9715], ["O", "1a", 0.3821, 0.2906, 0.1874], ["O", "1a", 0.4019, 0.0411, 0.3894], ["O", "1a", 0.4171, 0.7538, 0.572], ["O", "1a", 0.4329, 0.4846, 0.7899], ["O", "1a", 0.4577, 0.2204, 0.9568], ["O", "1a", 0.4683, 0.9523, 0.1782], ["O", "1a", 0.489, 0.6699, 0.3602], ["O", "1a", 0.5089, 0.4105, 0.5646], ["O", "1a", 0.5318, 0.1024, 0.7777], ["O", "1a", 0.5486, 0.8166, 0.9936], ["O", "1a", 0.57, 0.5482, 0.181], ["O", "1a", 0.5917, 0.2667, 0.3781], ["O", "1a", 0.6308, 0.6885, 0.7926], ["O", "1a", 0.6458, 0.4268, 0.9962], ["O", "1a", 0.6932, 0.8424, 0.3799], ["O", "1a", 0.7422, 0.2829, 0.7512], ["O", "1a", 0.7587, 0.0199, 0.9517], ["O", "1a", 0.8007, 0.4383, 0.3711], ["O", "1a", 0.8214, 0.1572, 0.5728], ["O", "1a", 0.8392, 0.8919, 0.7567], ["O", "1a", 0.8579, 0.6032, 0.9727], ["O", "1a", 0.883, 0.2901, 0.188], ["O", "1a", 0.8921, 0.035, 0.3902], ["O", "1a", 0.919, 0.758, 0.5703], ["O", "1a", 0.9322, 0.4894, 0.7892], ["O", "1a", 0.9565, 0.2219, 0.9565], ["O", "1a", 0.965, 0.9528, 0.1721], ["O", "1a", 1.0054, 0.6673, 0.3586]], "relaxed_in": "r²SCAN", "starting_structure": "a calculated one from the Materials Project"}, "values": {"mean_charges_e": {"Ti": 2.36, "Nb": 2.89, "O": -1.16}, "charges_of_unlike_sites_e": {"Ti1": 2.37, "Ti2": 2.34, "Ti3": 2.4, "Ti4": 2.34, "Ti5": 2.33, "Ti6": 2.35, "Nb1": 2.92, "Nb2": 2.85, "Nb3": 2.89, "Nb4": 2.85, "Nb5": 2.96, "Nb6": 2.88, "Nb7": 2.91, "Nb8": 2.91, "Nb9": 2.86, "Nb10": 2.84, "Nb11": 2.95, "Nb12": 2.84, "O1": -1.11, "O2": -1.28, "O3": -1.08, "O4": -1.11, "O5": -1.22, "O6": -1.22, "O7": -1.22, "O8": -1.11, "O9": -1.23, "O10": -1.22, "O11": -1.21, "O12": -1.08, "O13": -1.13, "O14": -1.29, "O15": -1.09, "O16": -1.09, "O17": -1.09, "O18": -1.22, "O19": -1.21, "O20": -1.12, "O21": -1.1, "O22": -1.1, "O23": -1.28, "O24": -1.12, "O25": -1.09, "O26": -1.2, "O27": -1.21, "O28": -1.23, "O29": -1.11, "O30": -1.21, "O31": -1.2, "O32": -1.23, "O33": -1.1, "O34": -1.11, "O35": -1.28, "O36": -1.11, "O37": -1.11, "O38": -1.07, "O39": -1.22, "O40": -1.2, "O41": -1.1, "O42": -1.12}, "mean_basin_volumes_Å3": {"Ti": 7.2, "Nb": 9.4, "O": 14.9}}, "ground_state": {"method": "r²SCAN", "program": "our DFT code", "energy_above_hull_meV_per_atom": 5, "magnetic_order": "none"}, "notes_on_the_results": {"notes": ["The basins leave out 2% of the cell, where the density is under 0.001 electrons per bohr³."]}, "run_times": {"this_property": ["Our DFT code, r²SCAN single point with Bader charges (60 atoms, 60 k-points): 2.0 min on 16 vCPUs (AMD EPYC)."]}}